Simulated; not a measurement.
{"formula": "Zr3CrCo8", "space_group": "R3m", "property": "relaxed structure and formation energy", "method": {"name": "r²SCAN", "program": "dft", "known_error": "On magnetic metals in our tests, it missed measured formation enthalpies by 0.08 eV per atom and volumes by 2% on average. Its competing phases and elements may have used any of our builds. Put on one zero, their energies agreed within 0.13 meV per atom in nine of ten, but about one magnetic run in fifty ended in another state."}, "notes": ["A learned potential took the relaxation's first steps, and DFT finished it. No distortion of lower symmetry was looked for, except any that an order of spins or orbitals brings, so the crystal may be unstable against one.", "The hull is built from a list of measured and predicted phases of these elements, in the same method. Most of those were relaxed by a learned potential and then loosely by DFT, which in a few left the potential's cell as it was.", "In our tests the cohesive energies of 22 transition metals missed by 0.4 eV per atom on average, and a compound carries its elements' errors in proportion.", "The states at the Fermi level are averaged over about 0.1 eV.", "A label such as Zr1 counts that element's sites, in the structure's order.", "Our list of phases has no other structure of this formula, so none was compared.", "r²SCAN puts the magnetic metals Cr, Fe and Co too low in energy beside many of their compounds, so one that has been made can seem unstable, most of all where that element is among its competing phases. In our tests, the formation energies of CoSb, Co₂P, Zr₂Co, HfCo₂, FeGe, FeSi and Cr₃Si lay about 0.1 to 0.2 eV per atom above measured ones, but those of Pt's alloys with Cr or Fe (CrPt₃, FePt, FePt₃ and Fe₃Pt) lay about as far below.", "r²SCAN can give a metal moments that are too large, or that the real one lacks, and can choose the wrong order."], "structure": {"cell": {"a": 4.854, "c": 23.905}, "sites": [["Zr", "3a", 0, 0, 0], ["Zr", "3a", 0, 0, 0.1291], ["Zr", "3a", 0, 0, 0.5128], ["Cr", "3a", 0, 0, 0.6325], ["Co", "3a", 0, 0, 0.3176], ["Co", "3a", 0, 0, 0.8174], ["Co", "9b", 0.1669, 0.8331, 0.4009], ["Co", "9b", 0.1666, 0.8334, 0.9012]], "relaxed_in": "r²SCAN", "before_relaxation": {"source": "a calculated one from the Alexandria database", "space_group": "R3m", "cell": {"a": 4.852, "c": 23.754}, "sites": [["Zr", "3a", 0, 0, 0], ["Zr", "3a", 0, 0, 0.1296], ["Zr", "3a", 0, 0, 0.5134], ["Cr", "3a", 0, 0, 0.6342], ["Co", "3a", 0, 0, 0.318], ["Co", "3a", 0, 0, 0.8185], ["Co", "9b", 0.1677, 0.8323, 0.4011], ["Co", "9b", 0.1681, 0.8319, 0.9019]]}}, "values": {"formation_energy_eV_per_atom": -0.166, "energy_above_hull_meV_per_atom": 38, "cohesive_energy_eV_per_atom": 5.03, "band_gap_eV": 0.0, "states_at_fermi_level_per_eV_per_atom": 1.01, "unenhanced_sommerfeld_coefficient_mJ_per_K2_per_mol_of_atoms": 2.37, "density_g_per_cm3": 8.14, "volume_Å3_per_atom": 13.55, "magnetic_order": "ferromagnetic", "kind_of_order_is_decided_in_this_method": true, "net_moment_μB_per_formula_unit": 13.39, "dimensions_of_bonding": 3, "is_polar": true, "nearest_neighbours_Å": {"Co–Co": 2.42, "Zr–Co": 2.75, "Cr–Co": 2.8}, "neighbours": {"Zr1": "12 Co (3 at 2.75, 3 at 2.83 and 6 at 2.92 Å), 3 Cr at 2.92 Å and 1 Zr at 3.08 Å", "Zr2": "12 Co (6 at 2.84, 3 at 2.85 and 3 at 2.89 Å) and 4 Zr (3 at 3.05 and 1 at 3.08 Å)", "Zr3": "12 Co (6 at 2.76, 3 at 2.89 and 3 at 3.02 Å), 1 Cr at 2.86 Å and 3 Zr at 3.05 Å", "Cr": "12 Co (3 at 2.80, 3 at 2.84 and 6 at 2.88 Å) and 4 Zr (1 at 2.86 and 3 at 2.92 Å)", "Co1": "6 Co (3 at 2.43 and 3 at 2.44 Å), 3 Zr at 2.83 Å and 3 Cr at 2.84 Å [icosahedron]", "Co2": "6 Co (3 at 2.43 and 3 at 2.45 Å) and 6 Zr (3 at 2.85 and 3 at 2.89 Å) [icosahedron]", "Co3": "6 Co (2 at 2.42, 3 at 2.43 and 1 at 2.44 Å), 1 Cr at 2.80 Å and 5 Zr (2 at 2.84, 2 at 2.92 and 1 at 3.02 Å) [icosahedron]", "Co4": "6 Co (5 at 2.43 and 1 at 2.45 Å), 4 Zr (1 at 2.75, 2 at 2.76 and 1 at 2.89 Å) and 2 Cr at 2.88 Å [icosahedron]"}, "lowest_mixture_of_other_formulas": [{"formula": "Zr6Co23", "space_group": "Fm-3m", "share_of_atoms": 0.711, "formation_energy_eV_per_atom": -0.195, "structure_is_from": "the Materials Project"}, {"formula": "ZrCo", "space_group": "Pm-3m", "share_of_atoms": 0.206, "formation_energy_eV_per_atom": -0.318, "structure_is_from": "the Materials Project"}, {"formula": "Cr", "share_of_atoms": 0.083}], "energy_above_that_mixture_meV_per_atom": 38}, "notes_on_the_results": {"notes": ["The formation energy is relative to ω-Zr (lower in r²SCAN than its usual form), antiferromagnetic bcc Cr and ferromagnetic fcc Co (lower in r²SCAN than its usual form)."]}, "run_times": {"relaxation_and_ground_state": ["The learned potential PET-OMat, first guess at the structure, which DFT may not use (12 atoms): 12 s on 4 vCPUs (AMD EPYC).", "r²SCAN single point, 2 runs (12 atoms, spin-polarised): 80 s (64 k-points) and 3.4 min (242 k-points, light settings) on 4 vCPUs (Intel Xeon).", "r²SCAN relaxation, 4 runs (spin-polarised): from 22 s (12 atoms, 256 k-points, 8 steps) to 35 s (24 atoms, 128 k-points, 6 steps) on 16 vCPUs (AMD EPYC), summing to 1.8 min.", "r²SCAN single point, 17 runs (12 atoms, spin-polarised, light settings): from 50 s to 3.6 min (both of those: 242 k-points) on 4 vCPUs (Intel Xeon), summing to 24 min.", "r²SCAN single point, 21 runs (spin-polarised): from 9 s to 97 s (both of those: 24 atoms, 121 k-points, light settings) on 16 vCPUs, summing to 9.8 min.", "r²SCAN single point with band energies (12 atoms, 784 k-points, bands at 154 k-points, spin-polarised): 41 s on 16 vCPUs (AMD EPYC).", "Together these used 5.2 vCPU-hours."]}}